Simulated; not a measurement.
{"material": "amorphous SiO₂/largely crystalline HfO₂ with an oxide layer of 75% Ge and 25% In", "family": "dipole layers between amorphous silica and largely crystalline hafnia", "design": {"dopant": "In", "codopant": "Ge", "share": 75}, "added_cations_1e14_per_cm2": {"Ge": 5.44, "In": 1.81}, "method": "Learned potentials made this structure. NEP89 quenched the two films, and PET-MAD relaxed them, and then, with every mass set to 25 u, melted the middle of the stack at 5000 K, held it at 3200 K for 4.5 ps, cooled it to 1400 K in 9 ps and then to 100 K, and relaxed it. r²SCAN at 500 eV (PAW, Γ point, dipole correction) then relaxed it for up to 12 steps, towards 0.12 eV/Å. Atoms tagged 0 stayed where the potentials put them, and those tagged 2 moved as one body. The undoped stacks' and crystalline oxides' values were calculated beforehand in the DFT code, with the same PAW files. A threshold shift is the vacuum step of a blank, which is the same stack with a layer of HfO₂, less this stack's.", "check_against_measurements": "This method missed its check: for six elements, differences between mean shifts were 0.32 V off, where 0.25 was allowed and predicting no change gives 0.44. That supports a large change's direction, and not its size. The other quantities are unchecked. No measured shift was compared for Ge. No measured shift was compared for In.", "limits": "There is no silicon channel, gate metal or fixed charge, and the layer was put at the interface by hand. The potentials have no explicit long-range electrostatics. PET-MAD's energies favour large dipoles more than r²SCAN's do, so it probably exaggerates differences between layers. The slab's free faces can set its gap. The melt's height is fixed by an assumed volume for each oxide, which the added thickness mostly repeats.", "note": "This is one small glass. Its step scatters from glass to glass by 0.6 to 1.2 V, depending on the layer, so only the mean of many is a prediction. A state's shares are as the DFT code divides it among the atoms, and another division would give other shares.", "zero_of_the_shifts": "The blank only adds HfO₂ to HfO₂, which should shift nothing, yet its vacuum step lies 0.26 ± 0.05 V from that of the stack with no layer, for an unknown cause. So the zero of these shifts is unsure by about that much, and those from the blank were mostly more negative than the measured ones. This layer's mean shift is negative from the blank and positive from the stack with no layer, so the calculation doesn't show which way it moves a threshold.", "threshold_shift_of_all_cells_V": {"mean": -0.107, "standard_error": 0.071, "cells": 124, "mean_from_the_stack_with_no_layer": 0.168}, "r2SCAN": {"vacuum_step_hafnia_less_silica_eV": -1.364, "slab_gap_eV": 3.518, "highest_filled_state_shares": {"Si": 0.0, "O": 0.95, "Hf": 0.04, "Ge": 0.01, "In": 0.01}, "lowest_empty_state_shares": {"Si": 0.03, "O": 0.56, "Hf": 0.07, "Ge": 0.16, "In": 0.18}, "threshold_shift_V": -0.778, "largest_force_left_eV_per_angstrom": 0.068, "dopants": {"Ge": {"effective_coordination_number": 3.9, "oxygen_bond_angstrom": 1.755, "share_of_its_oxygens_on_Si": 0.24, "share_of_its_oxygens_on_Hf": 0.67}, "In": {"effective_coordination_number": 4.51, "oxygen_bond_angstrom": 2.08, "share_of_its_oxygens_on_Si": 0.3, "share_of_its_oxygens_on_Hf": 0.6}}, "Si_O_Si_bridges": 44, "oxygens_on_one_Si": 8, "O_O_bonds": 0}, "structure_from_the_learned_potentials": {"cell_angstrom": [10.5, 10.5, 29.0], "elements": "Si Si O O O Si O Si Si O O Si O O Si O O O O O O Si O O Si Si Si Si O O O Si O O O O Si O Si O O O O O Si O O O Si O O Si O Si O O Si O O O Si O Si O O O O O Si O Si O Hf O Hf O O O O O O O O O Hf Hf Hf Hf O O O O O O O Hf Hf Hf O O O O O Hf Hf O O O O Hf O Hf O O O Hf O Hf Hf O Hf O O Hf O O O O Hf Hf Hf O Hf O O O O O Hf O Hf O O O O O Ge O O Ge O O In O O O In Ge O Ge Ge O O O Ge O O", "tags": "11010011101110000100101101000010011000100000001101111100010111110011101111111111112121212122211211222122222122221212212212121221212111212111122211111111111111111111111", "positions_angstrom": [[0.082, 4.757, 12.112], [5.774, 7.56, 9.511], [6.332, 1.3, 5.182], [4.184, 4.722, 12.176], [5.314, 8.679, 8.39], [4.929, 1.329, 6.036], [1.806, 0.827, 10.137], [7.941, 4.027, 10.56], [4.278, 1.249, 13.607], [9.841, 3.925, 6.91], [7.546, 2.63, 11.292], [7.401, 8.78, 11.941], [0.057, 2.128, 11.569], [1.359, 10.039, 5.429], [8.41, 9.022, 7.376], [3.289, 8.158, 5.609], [5.456, 6.79, 6.406], [6.731, 5.047, 11.027], [3.045, 9.826, 7.622], [9.927, 9.384, 6.947], [4.513, 6.661, 9.979], [8.284, 3.799, 7.371], [3.691, 2.688, 14.065], [5.695, 1.415, 12.82], [10.483, 0.13, 6.074], [10.186, 7.818, 12.113], [7.74, 1.018, 5.957], [6.879, 6.454, 7.1], [4.402, 2.863, 6.116], [0.426, 1.409, 6.944], [9.822, 0.653, 9.531], [3.821, 6.833, 6.388], [3.861, 0.31, 5.346], [6.422, 3.861, 13.317], [1.61, 4.131, 12.201], [8.003, 7.577, 6.771], [0.567, 2.962, 7.336], [3.082, 6.84, 7.867], [0.444, 1.708, 10.065], [7.867, 2.301, 6.943], [8.279, 9.181, 8.968], [9.19, 0.723, 5.203], [6.716, 6.516, 8.719], [3.444, 5.372, 5.762], [4.472, 10.071, 8.395], [1.948, 3.514, 6.761], [8.104, 1.785, 13.778], [4.258, 0.141, 9.916], [2.856, 9.693, 5.992], [8.573, 7.68, 12.286], [9.413, 4.533, 11.034], [3.503, 5.814, 9.042], [6.402, 8.215, 10.818], [6.982, 2.383, 12.829], [8.104, 3.951, 8.963], [0.556, 2.949, 8.954], [3.469, 4.04, 6.712], [4.412, 0.249, 14.893], [7.447, 10.14, 6.738], [6.596, 9.056, 13.307], [5.802, 5.016, 12.368], [3.323, 0.632, 12.397], [2.952, 4.132, 11.275], [0.463, 8.42, 13.434], [3.98, 4.497, 8.217], [5.157, 0.792, 7.57], [2.487, 5.173, 10.115], [8.174, 10.09, 11.375], [3.248, 1.052, 10.821], [7.414, 4.981, 6.675], [9.214, 9.809, 10.143], [10.341, 8.782, 10.792], [7.666, 6.36, 19.619], [0.527, 2.56, 18.115], [7.478, 1.782, 19.737], [7.494, 3.248, 18.322], [0.731, 7.817, 18.275], [4.048, 7.527, 17.934], [9.385, 9.176, 16.283], [10.447, 6.425, 15.423], [5.736, 5.383, 19.139], [1.398, 3.841, 15.285], [2.325, 9.555, 23.809], [3.612, 4.472, 16.656], [2.323, 2.871, 22.284], [9.473, 3.964, 18.322], [5.822, 8.12, 22.289], [8.831, 7.309, 16.568], [4.073, 6.716, 21.803], [5.717, 2.659, 20.271], [9.324, 9.551, 23.814], [7.573, 9.238, 21.996], [2.322, 1.495, 23.756], [9.394, 2.576, 20.118], [5.874, 5.46, 16.388], [4.075, 0.206, 23.381], [2.352, 9.057, 18.356], [5.608, 3.794, 17.526], [2.324, 6.745, 23.759], [0.573, 9.238, 21.993], [0.576, 6.718, 21.802], [8.561, 0.223, 19.104], [0.573, 3.988, 21.991], [5.823, 2.872, 22.284], [7.574, 0.204, 23.382], [2.321, 4.303, 23.81], [7.572, 6.718, 21.803], [2.604, 5.346, 19.656], [4.072, 1.467, 21.8], [7.574, 5.455, 23.382], [0.576, 1.466, 21.798], [9.324, 2.871, 22.283], [2.214, 2.494, 20.143], [5.825, 4.3, 23.813], [5.902, 7.886, 20.15], [4.073, 5.455, 23.384], [7.575, 1.467, 21.799], [7.108, 9.366, 18.908], [0.574, 5.454, 23.381], [9.324, 6.742, 23.756], [0.65, 1.264, 19.588], [4.074, 3.989, 21.996], [2.34, 10.491, 19.808], [9.324, 8.121, 22.288], [7.756, 7.048, 15.008], [4.077, 9.241, 21.992], [9.324, 1.491, 23.752], [8.642, 8.058, 19.766], [2.325, 8.121, 22.286], [4.083, 1.269, 19.678], [0.574, 0.206, 23.38], [0.902, 10.484, 17.793], [4.213, 6.544, 19.765], [5.695, 2.146, 16.434], [5.823, 9.549, 23.818], [5.92, 0.255, 19.703], [9.324, 4.301, 23.811], [5.104, 7.957, 15.442], [3.159, 4.449, 14.782], [6.443, 10.006, 17.084], [0.792, 6.374, 19.59], [5.825, 1.489, 23.751], [7.574, 3.989, 21.994], [5.821, 6.74, 23.759], [9.242, 3.82, 16.242], [2.526, 6.382, 14.393], [0.343, 10.106, 16.163], [2.492, 7.878, 20.108], [3.867, 0.086, 17.758], [1.296, 7.525, 14.723], [9.935, 4.214, 13.539], [3.449, 2.689, 10.742], [10.067, 1.811, 13.508], [4.07, 2.775, 18.399], [6.959, 7.598, 17.72], [8.549, 5.787, 17.815], [2.278, 3.793, 18.192], [10.353, 4.602, 15.252], [0.346, 6.351, 12.02], [5.434, 7.056, 16.905], [5.123, 0.487, 16.51], [5.744, 6.424, 13.121], [0.51, 0.829, 14.975], [1.645, 8.812, 15.883], [6.314, 7.612, 14.242], [9.442, 5.352, 20.019], [0.658, 5.116, 18.005]]}, "structure_after_r2SCAN": {"cell_angstrom": [10.5, 10.5, 29.0], "elements": "Si Si O O O Si O Si Si O O Si O O Si O O O O O O Si O O Si Si Si Si O O O Si O O O O Si O Si O O O O O Si O O O Si O O Si O Si O O Si O O O Si O Si O O O O O Si O Si O Hf O Hf O O O O O O O O O Hf Hf Hf Hf O O O O O O O Hf Hf Hf O O O O O Hf Hf O O O O Hf O Hf O O O Hf O Hf Hf O Hf O O Hf O O O O Hf Hf Hf O Hf O O O O O Hf O Hf O O O O O Ge O O Ge O O In O O O In Ge O Ge Ge O O O Ge O O", "tags": "11010011101110000100101101000010011000100000001101111100010111110011101111111111112121212122211211222122222122221212212212121221212111212111122211111111111111111111111", "positions_angstrom": [[0.02, 4.904, 12.055], [5.76, 7.552, 9.506], [6.332, 1.3, 5.182], [4.132, 4.74, 12.151], [5.314, 8.679, 8.39], [4.929, 1.329, 6.036], [1.726, 0.796, 10.068], [7.918, 4.065, 10.551], [4.138, 1.283, 13.521], [9.841, 3.925, 6.91], [7.539, 2.677, 11.309], [7.322, 8.848, 11.928], [0.101, 2.216, 11.553], [1.359, 10.039, 5.429], [8.41, 9.022, 7.376], [3.289, 8.158, 5.609], [5.456, 6.79, 6.406], [6.688, 5.061, 11.003], [3.045, 9.826, 7.622], [9.927, 9.384, 6.947], [4.506, 6.642, 9.972], [8.284, 3.799, 7.371], [3.524, 2.71, 13.989], [5.58, 1.487, 12.786], [10.483, 0.13, 6.074], [10.119, 7.938, 12.074], [7.74, 1.018, 5.957], [6.879, 6.454, 7.1], [4.402, 2.863, 6.116], [0.426, 1.409, 6.944], [9.702, 0.763, 9.542], [3.821, 6.833, 6.388], [3.861, 0.31, 5.346], [6.362, 3.901, 13.305], [1.557, 4.276, 12.24], [8.003, 7.577, 6.771], [0.567, 2.962, 7.336], [3.082, 6.84, 7.867], [0.401, 1.735, 10.056], [7.867, 2.301, 6.943], [8.279, 9.181, 8.968], [9.19, 0.723, 5.203], [6.716, 6.516, 8.719], [3.444, 5.372, 5.762], [4.472, 10.071, 8.395], [1.948, 3.514, 6.761], [8.012, 1.789, 13.76], [4.216, 0.178, 9.89], [2.856, 9.693, 5.992], [8.514, 7.769, 12.264], [9.399, 4.614, 10.949], [3.488, 5.811, 9.038], [6.354, 8.24, 10.804], [6.897, 2.42, 12.818], [8.104, 3.951, 8.963], [0.556, 2.949, 8.954], [3.469, 4.04, 6.712], [4.195, 0.229, 14.756], [7.447, 10.14, 6.738], [6.505, 9.116, 13.281], [5.754, 5.048, 12.345], [3.218, 0.636, 12.322], [2.88, 4.17, 11.269], [0.37, 8.528, 13.402], [3.98, 4.497, 8.217], [5.157, 0.792, 7.57], [2.435, 5.194, 10.087], [8.06, 10.169, 11.347], [3.154, 1.062, 10.762], [7.414, 4.981, 6.675], [9.128, 9.903, 10.142], [10.288, 8.933, 10.794], [7.247, 6.286, 19.411], [0.061, 2.525, 17.891], [7.021, 1.759, 19.495], [7.089, 3.298, 18.148], [0.132, 7.777, 17.966], [3.663, 7.468, 17.69], [9.096, 9.32, 15.945], [10.247, 6.536, 15.35], [5.296, 5.359, 18.988], [1.104, 3.865, 15.162], [1.834, 9.527, 23.563], [3.268, 4.495, 16.532], [1.831, 2.843, 22.038], [9.038, 3.931, 18.089], [5.331, 8.092, 22.043], [8.727, 7.463, 16.619], [3.582, 6.688, 21.557], [5.248, 2.669, 19.979], [8.833, 9.523, 23.568], [7.081, 9.21, 21.751], [1.831, 1.467, 23.51], [8.93, 2.536, 19.89], [5.538, 5.4, 16.263], [3.584, 0.178, 23.135], [1.907, 9.05, 18.104], [5.157, 3.763, 17.445], [1.832, 6.717, 23.513], [0.082, 9.21, 21.748], [0.085, 6.689, 21.556], [8.123, 0.173, 18.956], [0.082, 3.96, 21.745], [5.332, 2.844, 22.038], [7.083, 0.176, 23.136], [1.829, 4.275, 23.564], [7.08, 6.69, 21.557], [2.136, 5.317, 19.43], [3.581, 1.439, 21.554], [7.082, 5.427, 23.136], [0.084, 1.438, 21.552], [8.832, 2.843, 22.037], [1.731, 2.465, 19.917], [5.333, 4.272, 23.567], [5.406, 7.875, 19.944], [3.581, 5.427, 23.138], [7.083, 1.439, 21.553], [6.652, 9.316, 18.826], [0.083, 5.426, 23.135], [8.832, 6.714, 23.51], [0.17, 1.233, 19.376], [3.582, 3.961, 21.75], [1.883, 10.447, 19.604], [8.832, 8.093, 22.042], [7.617, 7.117, 15.057], [3.585, 9.213, 21.746], [8.832, 1.463, 23.506], [8.255, 7.99, 19.643], [1.833, 8.093, 22.04], [3.599, 1.204, 19.454], [0.083, 0.178, 23.134], [0.474, 10.483, 17.629], [3.736, 6.511, 19.522], [5.385, 2.055, 16.45], [5.331, 9.521, 23.572], [5.453, 0.241, 19.526], [8.833, 4.273, 23.565], [4.899, 7.943, 15.284], [2.884, 4.464, 14.646], [6.077, 9.908, 16.979], [0.312, 6.349, 19.345], [5.333, 1.461, 23.505], [7.083, 3.961, 21.748], [5.329, 6.712, 23.513], [8.914, 3.863, 16.011], [2.328, 6.421, 14.339], [0.06, 10.209, 15.935], [1.966, 7.831, 19.814], [3.464, -0.017, 17.576], [1.128, 7.582, 14.678], [9.767, 4.404, 13.432], [3.307, 2.711, 10.727], [9.96, 2.015, 13.461], [3.554, 2.678, 18.154], [6.621, 7.559, 17.645], [8.239, 5.814, 17.636], [1.824, 3.748, 17.955], [10.096, 4.73, 15.182], [0.3, 6.486, 11.924], [5.135, 7.019, 16.743], [4.791, 0.411, 16.401], [5.718, 6.477, 13.039], [0.462, 0.926, 14.818], [1.418, 8.886, 15.846], [6.233, 7.659, 14.2], [9.019, 5.273, 19.824], [0.25, 5.099, 17.75]]}, "run_times": ["melt and quench of 2 cells with the learned potential PET-MAD, 64 runs (167 atoms): 2,345 to 8,513 s each on 4 vCPUs (AMD EPYC, Intel Xeon).", "r²SCAN relaxation, 126 runs (167 atoms): 116 to 744 s each on 16 vCPUs (AMD EPYC, Intel Xeon).", "HSE06 single point, 4 runs (167 atoms): 436 to 985 s each on 16 vCPUs (AMD EPYC, Intel Xeon).", "r²SCAN relaxation (167 atoms): 988 s on 16 vCPUs (Intel Xeon)."]}